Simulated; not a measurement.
{"series": "Guests put into the same voids of amorphous W₆₄B₂₀N₁₆, in which only the guest changes", "guest": "Ge", "host": "amorphous W₆₄B₂₀N₁₆", "what": "One extra Ge atom, put in turn into each cell's roomiest void and the roomiest that lies 4.5 Å or more from that, and the lowest way that was found out of the place in which it comes to rest. That can be the site of a host atom, which it has pushed away. These are single hops, often uphill or with neighbours moving too, and not a path across the film.", "method": "Plane-wave PAW DFT in our DFT code, in neutral cells at the host's own lattice, with a Gaussian smearing of 0.1 eV and no vibrational terms. r²SCAN relaxed the atoms to about 0.025 eV/Å, and ran climbing-image elastic bands to 0.06, at the one k-point (¼, ¼, ¼) and without the program's default test that a top has only one unstable direction. Its energies are single points with a search for lower electronic states, on a shifted 2×2×2 mesh, with a smooth cutoff centred on 510 eV, and are extrapolated to no smearing. PBEsol and RPBE have the same structures, scaled to the host's volume in that functional, with no relaxation or search of their own, so a very low barrier can come out negative. They start from r²SCAN's state, or for a foreign guest from V to Ni afresh, with a moment on it.", "search": "The learned potential PET-MAD-S 1.6 let the guest fall, up to six times, to any lower state that it found within 2 Å or behind a barrier under 0.3 eV. It then pulled it in up to 16 directions until it rested in a well 2 Å or more away, and relaxed up to six of those paths. r²SCAN ran up to four of the lowest. From r²SCAN's start, another learned potential then made bands to up to 32 points around the guest, and r²SCAN ran up to three of the lowest. Where r²SCAN met a lower start, both searches proposed again from there, for up to six rounds in all. r²SCAN's lowest band from the last start that moves the guest 1.8 Å or more is given, with any that ends in a well preferred.", "definitions": "The solution energy is the cell's with the guest, less the host's and that of an atom of the guest's element. Where the host relaxed to a lower state once the guest was taken out, that state is the reference (host_settled_by_eV). The barrier is the path's top over its start, and the top over the element is the sum of those two. Any settling of the glass along the path counts in its top and end. Where the guest's resting place includes the chief moves of a still lower state, which the same cell reached once a guest was taken out in another run, that one is the reference (host_settled_in_another_run_by_eV). An element's reference is its crystal, relaxed in each functional: diamond-type Ge. A rate is (kT/h) exp(−barrier/kT), with that prefactor assumed, for a guest that is already at the start. It ignores the hop back, and so is no rate of diffusion. Neighbours lie within 0.45 Å of the sum of the two covalent radii. Charges and volumes are Bader's, and are null where the program warned of unstable basins at or beside the guest, and for Be, whose charges proved erratic. Moments are Hirshfeld's, and in a host that is otherwise no magnet a small one on the cell alone may be an artefact. atoms_near lists those within 3.6 Å of the guest, by their x, y and z from it in Å. band is at the one k-point, and gives each image's distance of the guest from its start in Å, and its energy in eV. Of the other bands, an unfinished one was usually stopped as too high, so its top is no saddle, and one to no well ends under 0.05 eV below its top. band's_warnings are the program's own codes. estimated_change_at_a_relaxed_volume_eV comes from the pressures and the bulk modulus, and isn't included in any value.", "lab_check": "This missed its check. It rests on three loose measurements of Cu's activation energy, with a mark of 25% on average. The last probably includes the energy of solution, and our mean top over the element is 58% under it. We found no value that we could use for amorphous Ta–N, Ta–Si–N, Ti–Si–N, W–N or a carbide. In 32 scored cases in metallic glasses the same barrier was on average 53% off, and too low in all. So these single hops' barriers and rates shouldn't be taken for those of long-range diffusion. No solution energy was checked.", "known_errors": "Sites differ, so in nitrides and carbides a case's mean solution energy has a standard error of about 0.24 eV (34% of its typical size), and its mean barrier one of 0.23 eV (18%). In other hosts those are 0.16 eV (26%) and 0.18 eV (16%). A missed path leaves a barrier too high, and a missed site leaves a solution energy too high and usually its barrier too low. A settling of the glass that no run exposed counts as binding, and leaves a solution energy too low. The later rounds of the search lowered the first round's top by over 0.1 eV in 161 of 791 voids. In 5% of hops the motion across the top is chiefly the host's, so the barrier of the guest's own step may differ. In 15 cases, a search twice as hard from another seed moved 90 solution energies by a mean of 0.24 eV (31% of their mean size): 22 down and 14 up by over 0.1 eV, and at worst by 2.0. It moved 88 barriers by a mean of 0.29 eV (22% of their mean size): 22 down and 24 up by over 0.1 eV, and at worst by 2.5. It moved those 15 cases' mean barriers by a mean of 0.16 eV (12% of their mean size). Going from the one k-point to the mesh moved 1309 barriers of voids and vacancies by a mean of 0.05 eV (5% of their mean size), and a 3×3×3 mesh then moved 16 voids' barriers by a mean of 0.02 eV (1% of their mean size). VASP's r²SCAN, on the same structures, differed from 23 barriers by a mean of 0.005 eV (0.5% of their mean size). The test of a top's order left 13 voids' barriers unchanged, 12 of them in metallic glasses. Three more, in trial cells of nitrides, gave no comparison, as the repeat found a lower start. No larger cell was tried.", "the_host": {"cells": "3 periodic cells with no surface, chosen from four or five for a low energy and no strong Bragg peak, though so small a cell can be partly ordered or demixed. Learned potentials quenched them from the melt (NEP89, under 1 GPa, at about 10 and 200 K/ps; PET-MAD-S 1.6 at about 400 K/ps), with springs to keep hot anions from pairing. The learned PET-MAD-S 1.6 annealed each briefly and kept whichever of 630 or more local disturbances, swaps of unlike atoms among them, lowered it, and r²SCAN relaxed it to about zero stress. Such a glass can still settle further, and a deposited film can be more porous, less pure or crystalline.", "atoms_in_a_cell": {"B": 22, "N": 18, "W": 70}, "in_r²SCAN_without_spin": {"density_g_cm3": 16.06, "one_cell's_rough_bulk_modulus_GPa": 290, "states_at_the_Fermi_level_per_eV_and_atom": 0.43, "mean_Bader_charges_e": {"B": -0.95, "N": -1.54, "W": 0.7}}}, "over_the_voids": {"solution_energy_eV": {"count": 6, "mean": {"PBEsol": 0.61, "RPBE": 0.97}, "r²SCAN's_range": [0.23, 1.82], "r²SCAN's_standard_error": 0.28, "methods'_agreement_beyond_0.05_eV": {"on_each_member's_sign": {"agree": 4, "disagree": 1, "too_close_to_tell": 1}, "on_each_pair's_order": {"agree": 14, "disagree": 0, "too_close_to_tell": 1}}}, "barrier_eV": {"count": 6, "mean": {"r²SCAN": 1.78, "PBEsol": 1.81, "RPBE": 1.64}, "r²SCAN's_range": [0.94, 2.45], "r²SCAN's_standard_error": 0.23, "methods'_agreement_beyond_0.05_eV": {"on_each_member's_sign": {"agree": 6, "disagree": 0}, "on_each_pair's_order": {"agree": 13, "disagree": 2}}}, "top_over_the_element_eV": {"count": 6, "mean": {"r²SCAN": 2.7, "PBEsol": 2.42, "RPBE": 2.61}, "r²SCAN's_range": [2.2], "r²SCAN's_standard_error": 0.15, "methods'_agreement_beyond_0.05_eV": {"on_each_member's_sign": {"agree": 6, "disagree": 0}, "on_each_pair's_order": {"agree": 13, "disagree": 1, "too_close_to_tell": 1}}}}, "voids": [{"cell": 1, "doubts": ["Some of these results are doubtful; see the notes after them."], "solution_energy_eV": {"r²SCAN": 0.23, "PBEsol": -0.13, "RPBE": 0.35}, "barrier_eV": {"r²SCAN": 2.39, "PBEsol": 2.51, "RPBE": 2.22}, "top_over_the_element_eV": {"r²SCAN": 2.62, "PBEsol": 2.37, "RPBE": 2.57}, "end_over_start_eV": {"PBEsol": 1.11, "RPBE": 0.97}, "log10_of_the_hop's_rate_per_s": {"100 °C": {"r²SCAN": -19.4, "PBEsol": -21.0, "RPBE": -17.1, "spread": 3.9}, "400 °C": {"r²SCAN": -4.7, "PBEsol": -5.6, "RPBE": -3.5, "spread": 2.1}}, "host_settled_by_eV": {"r²SCAN": 0.57}, "in_r²SCAN": {"start's_distance_from_the_void_Å": 0.5, "at_the_start": {"neighbours": {"W": {"count": 8, "shortest_Å": 2.53, "mean_Å": 2.62}}, "charge_e": -0.61, "volume_Å³": 15.2, "moment_μB": 0.0}, "host_atoms_displaced_over_1_Å_at_the_start": {"B": 1, "N": 4}, "rise_in_the_cell's_pressure_on_insertion_GPa": 2.08, "estimated_change_at_a_relaxed_volume_eV": {"solution_energy": -0.16, "barrier": -0.19}, "at_the_top": {"neighbours": {"W": {"count": 8, "shortest_Å": 2.4, "mean_Å": 2.75}}, "charge_e": -0.48, "volume_Å³": 16.3, "moment_μB": 0.0}, "moving_most_across_the_top": "the guest", "at_the_end": {"neighbours": {"B": {"count": 1, "shortest_Å": 2.44, "mean_Å": 2.44}, "W": {"count": 8, "shortest_Å": 2.4, "mean_Å": 2.65}}, "charge_e": -0.47, "volume_Å³": 14.5, "moment_μB": 0.0}, "jump_Å": 2.2, "neighbours_left_behind": 3, "other_atoms_that_moved_over_1_Å": ["N 1.8", "B 1.0"], "band": [[0.0, 0.0], [0.1, 0.23], [0.1, 0.28], [0.2, 1.38], [0.2, 1.83], [0.2, 1.81], [0.2, 1.9], [0.9, 2.26], [1.7, 1.72], [2.1, 1.13], [2.2, 0.94]], "other_bands'_tops_eV": ["2.28", "2.28", "2.28"], "moved_with_spin": false, "rise_in_the_cell's_pressure_from_start_to_top_GPa": 1.43}, "notes_on_the_results": {"doubts": ["The guest was still finding lower places when its search ended, so fewer ways out of the last were tried.", "The host settled by 0.6 eV around this guest, so its cell is no longer quite the one that other guests met."]}}, {"cell": 1, "solution_energy_eV": {"r²SCAN": 0.38, "PBEsol": -0.01, "RPBE": 0.41}, "barrier_eV": {"r²SCAN": 2.45, "PBEsol": 2.57, "RPBE": 2.46}, "top_over_the_element_eV": {"r²SCAN": 2.84, "PBEsol": 2.56, "RPBE": 2.88}, "end_over_start_eV": {"r²SCAN": 1.65, "PBEsol": 1.58, "RPBE": 1.63}, "log10_of_the_hop's_rate_per_s": {"100 °C": {"r²SCAN": -20.2, "PBEsol": -21.8, "RPBE": -20.4, "spread": 1.6}, "400 °C": {"r²SCAN": -5.2, "PBEsol": -6.1, "RPBE": -5.3, "spread": 0.9}}, "in_r²SCAN": {"start's_distance_from_the_void_Å": 2.8, "at_the_start": {"neighbours": {"B": {"count": 1, "shortest_Å": 2.49, "mean_Å": 2.49}, "N": {"count": 1, "shortest_Å": 2.29, "mean_Å": 2.29}, "W": {"count": 8, "shortest_Å": 2.45, "mean_Å": 2.67}}, "charge_e": -0.32, "volume_Å³": 14.3, "moment_μB": 0.0}, "host_atoms_displaced_over_1_Å_at_the_start": {"N": 1}, "rise_in_the_cell's_pressure_on_insertion_GPa": 2.32, "estimated_change_at_a_relaxed_volume_eV": {"solution_energy": -0.09, "barrier": -0.13}, "at_the_top": {"neighbours": {"W": {"count": 7, "shortest_Å": 2.35, "mean_Å": 2.69}}, "charge_e": -0.38, "volume_Å³": 15.9, "moment_μB": 0.0, "atoms_near": "W 0.49 -1.94 1.23; W -0.11 0.36 -2.36; W -0.18 2.41 -0.03; W -0.37 0.52 2.54; W -1.78 -1.68 -1.03; N 0.16 -2.64 -0.61; N 0.45 2.26 1.94; W 2.41 1.53 -1.36; B 2.38 -1.02 1.91; N 0.67 2.31 -2.16; W -2.38 -1.26 1.85; W 2.80 -1.65 -0.48; N -0.27 -1.53 3.03; B -2.64 1.16 1.82; N -1.27 -1.26 -2.98; N -2.09 2.67 -1.04"}, "moving_most_across_the_top": "the guest", "at_the_end": {"neighbours": {"B": {"count": 1, "shortest_Å": 2.36, "mean_Å": 2.36}, "W": {"count": 8, "shortest_Å": 2.47, "mean_Å": 2.7}}, "charge_e": -0.46, "volume_Å³": 14.7, "moment_μB": 0.0}, "jump_Å": 2.74, "neighbours_left_behind": 6, "other_atoms_that_moved_over_1_Å": ["W 2.1"], "band": [[0.0, 0.0], [0.0, 0.16], [0.1, 0.72], [0.1, 0.56], [0.1, 1.52], [0.1, 1.82], [0.2, 1.66], [0.4, 1.85], [1.3, 2.32], [2.5, 1.57], [2.7, 1.54]], "band's_warnings": ["neb_end_point"], "other_bands'_tops_eV": ["2.91", "3.00", "2.58 (to no well)", "2.96 (unfinished)", "3.07 (unfinished)"], "moved_with_spin": false, "rise_in_the_cell's_pressure_from_start_to_top_GPa": 1.42}}, {"cell": 2, "solution_energy_eV": {"r²SCAN": 0.55, "PBEsol": 0.12, "RPBE": 0.64}, "barrier_eV": {"r²SCAN": 1.66, "PBEsol": 1.68, "RPBE": 1.45}, "top_over_the_element_eV": {"r²SCAN": 2.2, "PBEsol": 1.8, "RPBE": 2.09}, "end_over_start_eV": {"r²SCAN": 0.49, "PBEsol": 0.43, "RPBE": 0.37}, "log10_of_the_hop's_rate_per_s": {"100 °C": {"r²SCAN": -9.5, "PBEsol": -9.8, "RPBE": -6.7, "spread": 3.1}, "400 °C": {"r²SCAN": 0.8, "PBEsol": 0.5, "RPBE": 2.3, "spread": 1.8}}, "in_r²SCAN": {"start's_distance_from_the_void_Å": 0.7, "at_the_start": {"neighbours": {"B": {"count": 1, "shortest_Å": 2.03, "mean_Å": 2.03}, "W": {"count": 7, "shortest_Å": 2.49, "mean_Å": 2.62}}, "charge_e": -0.18, "volume_Å³": 13.5, "moment_μB": 0.0}, "host_atoms_displaced_over_1_Å_at_the_start": {"N": 3}, "rise_in_the_cell's_pressure_on_insertion_GPa": 1.82, "estimated_change_at_a_relaxed_volume_eV": {"solution_energy": -0.06, "barrier": -0.11}, "at_the_top": {"neighbours": {"B": {"count": 1, "shortest_Å": 2.05, "mean_Å": 2.05}, "W": {"count": 7, "shortest_Å": 2.33, "mean_Å": 2.82}}, "charge_e": 0.09, "volume_Å³": 14.5, "moment_μB": 0.0}, "moving_most_across_the_top": "the guest", "at_the_end": {"neighbours": {"W": {"count": 8, "shortest_Å": 2.39, "mean_Å": 2.69}}, "charge_e": -0.54, "volume_Å³": 15.5, "moment_μB": 0.0}, "jump_Å": 2.24, "neighbours_left_behind": 5, "other_atoms_that_moved_over_1_Å": ["B 2.5", "N 1.7"], "band": [[0.0, 0.0], [0.3, 0.22], [1.5, 1.73], [2.5, 0.75], [2.4, 0.4], [2.5, 0.58], [2.4, 0.54], [2.5, 1.19], [2.3, 0.64], [2.4, 0.75], [2.2, 0.56]], "band's_warnings": ["neb_end_point"], "other_bands'_tops_eV": ["1.74", "1.99 (unfinished)", "2.14 (unfinished)", "2.82 (unfinished)"], "moved_with_spin": false, "rise_in_the_cell's_pressure_from_start_to_top_GPa": 1.34}}, {"cell": 2, "took_the_site_of_a_host_atom": "B", "barrier_eV": {"PBEsol": 1.51, "RPBE": 1.54}, "end_over_start_eV": {"PBEsol": 0.95}, "log10_of_the_hop's_rate_per_s": {"100 °C": {"r²SCAN": -10.2, "PBEsol": -7.5, "RPBE": -7.8, "spread": 2.7}, "400 °C": {"r²SCAN": 0.4, "PBEsol": 1.8, "RPBE": 1.7, "spread": 1.4}}, "host_settled_in_another_run_by_eV": {"r²SCAN": 0.15}, "in_r²SCAN": {"start's_distance_from_the_void_Å": 2.0, "at_the_start": {"neighbours": {"W": {"count": 7, "shortest_Å": 2.44, "mean_Å": 2.64}}, "charge_e": -0.67, "volume_Å³": 16.8, "moment_μB": 0.0}, "host_atoms_displaced_over_1_Å_at_the_start": {"B": 2, "N": 1, "W": 2}, "rise_in_the_cell's_pressure_on_insertion_GPa": 3.1, "estimated_change_at_a_relaxed_volume_eV": {"solution_energy": -0.12, "barrier": 0.02}, "at_the_top": {"neighbours": {"N": {"count": 1, "shortest_Å": 2.34, "mean_Å": 2.34}, "W": {"count": 8, "shortest_Å": 2.51, "mean_Å": 2.66}}, "charge_e": -0.47, "volume_Å³": 14.8, "moment_μB": 0.0, "atoms_near": "N -1.72 1.59 0.16; W 2.07 0.06 1.41; W -2.47 -0.34 -0.39; W -0.32 -1.19 -2.21; W 1.91 0.47 -1.67; W -0.15 -0.61 2.54; W 0.86 -2.47 0.37; W -0.13 2.82 -0.46; B 2.14 2.03 0.06; W 0.35 2.11 2.12; B -2.03 0.44 -2.51; W -2.48 0.80 2.21; W -0.28 1.58 -3.20"}, "moving_most_across_the_top": "B, 4.0 Å from the guest", "at_the_end": {"neighbours": {"N": {"count": 1, "shortest_Å": 2.25, "mean_Å": 2.25}, "W": {"count": 7, "shortest_Å": 2.49, "mean_Å": 2.62}}, "charge_e": -0.39, "volume_Å³": 14.8, "moment_μB": 0.0}, "jump_Å": 2.25, "neighbours_left_behind": 3, "other_atoms_that_moved_over_1_Å": ["W 2.4", "B 1.3"], "band": [[0.0, 0.0], [0.8, 0.23], [1.1, 0.65], [1.0, 1.64], [0.7, 1.18], [1.5, 1.59], [2.2, 1.13]], "other_bands'_tops_eV": ["1.11 (to no well)", "1.11 (to no well)", "2.22 (unfinished)"], "proposed_paths_that_gave_no_band": 2, "moved_with_spin": false, "rise_in_the_cell's_pressure_from_start_to_top_GPa": -0.27}}, {"cell": 3, "took_the_site_of_a_host_atom": "B", "barrier_eV": {"PBEsol": 1.57, "RPBE": 1.4}, "end_over_start_eV": {"PBEsol": 1.36}, "log10_of_the_hop's_rate_per_s": {"100 °C": {"r²SCAN": -7.6, "PBEsol": -8.3, "RPBE": -6.0, "spread": 2.3}, "400 °C": {"r²SCAN": 1.8, "PBEsol": 1.4, "RPBE": 2.7, "spread": 1.3}}, "in_r²SCAN": {"start's_distance_from_the_void_Å": 1.7, "at_the_start": {"neighbours": {"B": {"count": 2, "shortest_Å": 2.21, "mean_Å": 2.26}, "W": {"count": 6, "shortest_Å": 2.54, "mean_Å": 2.58}}, "charge_e": -0.21, "volume_Å³": 14.3, "moment_μB": 0.0}, "host_atoms_displaced_over_1_Å_at_the_start": {"B": 2}, "rise_in_the_cell's_pressure_on_insertion_GPa": 2.83, "estimated_change_at_a_relaxed_volume_eV": {"solution_energy": -0.12, "barrier": -0.07}, "at_the_top": {"neighbours": {"B": {"count": 2, "shortest_Å": 2.07, "mean_Å": 2.1}, "W": {"count": 7, "shortest_Å": 2.53, "mean_Å": 2.77}}, "charge_e": -0.09, "volume_Å³": 14.5, "moment_μB": 0.0}, "moving_most_across_the_top": "W, 4.5 Å from the guest", "at_the_end": {"neighbours": {"B": {"count": 2, "shortest_Å": 2.08, "mean_Å": 2.11}, "W": {"count": 6, "shortest_Å": 2.54, "mean_Å": 2.73}}, "charge_e": -0.04, "volume_Å³": 14.6, "moment_μB": 0.0}, "jump_Å": 1.91, "neighbours_left_behind": 2, "other_atoms_that_moved_over_1_Å": ["B 1.5", "W 1.1", "B 1.0"], "band": [[0.0, 0.0], [0.1, 0.03], [0.1, 0.55], [0.2, 0.45], [0.6, 0.96], [1.3, 1.29], [1.6, 1.3], [1.9, 1.41], [1.9, 1.35], [1.9, 1.21]], "other_bands'_tops_eV": ["3.18 (unfinished)", "3.51 (unfinished)"], "proposed_paths_that_gave_no_band": 1, "moved_with_spin": false, "rise_in_the_cell's_pressure_from_start_to_top_GPa": 0.79}}, {"cell": 3, "took_the_site_of_a_host_atom": "B", "solution_energy_eV": {"r²SCAN": 1.82, "PBEsol": 1.6, "RPBE": 1.8}, "barrier_eV": {"r²SCAN": 0.94, "RPBE": 0.76}, "top_over_the_element_eV": {"r²SCAN": 2.75, "PBEsol": 2.65, "RPBE": 2.56}, "end_over_start_eV": {"r²SCAN": 0.79, "PBEsol": 0.92, "RPBE": 0.68}, "log10_of_the_hop's_rate_per_s": {"100 °C": {"r²SCAN": 0.2, "PBEsol": -1.4, "RPBE": 2.6, "spread": 4.0}, "400 °C": {"r²SCAN": 6.1, "PBEsol": 5.2, "RPBE": 7.4, "spread": 2.2}}, "in_r²SCAN": {"start's_distance_from_the_void_Å": 1.7, "at_the_start": {"neighbours": {"W": {"count": 8, "shortest_Å": 2.42, "mean_Å": 2.72}}, "charge_e": -0.27, "volume_Å³": 14.8, "moment_μB": 0.0}, "host_atoms_displaced_over_1_Å_at_the_start": {"B": 1, "N": 1}, "rise_in_the_cell's_pressure_on_insertion_GPa": 3.29, "estimated_change_at_a_relaxed_volume_eV": {"solution_energy": -0.16, "barrier": -0.17}, "at_the_top": {"neighbours": {"W": {"count": 7, "shortest_Å": 2.35, "mean_Å": 2.81}}, "charge_e": -0.25, "volume_Å³": 16.2, "moment_μB": 0.0}, "moving_most_across_the_top": "the guest", "at_the_end": {"neighbours": {"N": {"count": 1, "shortest_Å": 2.1, "mean_Å": 2.1}, "W": {"count": 7, "shortest_Å": 2.44, "mean_Å": 2.72}}, "charge_e": -0.07, "volume_Å³": 15.0, "moment_μB": 0.0}, "jump_Å": 2.34, "neighbours_left_behind": 5, "other_atoms_that_moved_over_1_Å": [], "band": [[0.0, 0.0], [0.3, 0.15], [0.5, 0.24], [0.6, 0.27], [0.7, 0.33], [0.8, 0.66], [1.2, 0.89], [1.7], [2.0, 1.0], [2.3, 0.93]], "other_bands'_tops_eV": ["1.06", "1.71 (unfinished)", "2.22 (unfinished)", "3.60 (unfinished)"], "moved_with_spin": false, "rise_in_the_cell's_pressure_from_start_to_top_GPa": 1.44}}], "run_times": ["a search for paths on the learned potential PET-MAD-S 1.6 (111 atoms): 5,639 s on 16 vCPUs (AMD EPYC).", "r²SCAN relaxations and elastic bands in our DFT code, for a guest in a void, 21 runs (111 atoms): 43 to 198 s each on one H100.", "searches for saddles and their ends with a learned potential, and not DFT, 11 runs (111 atoms): 35 to 185 s each on one shared H100.", "a search for paths on the learned potential PET-MAD-S 1.6, 4 runs (111 atoms): 1,056 to 2,165 s each on 4 vCPUs (AMD EPYC, Intel Xeon).", "searches for lower electronic states, and single points in r²SCAN, PBEsol and RPBE, in our DFT code, 7 runs (110 to 111 atoms): 41 to 114 s each on one H100.", "r²SCAN relaxation of an element's crystal in our DFT code (2 atoms): 7 s on 8 vCPUs (AMD EPYC).", "PBEsol relaxation of an element's crystal in our DFT code (2 atoms): 6 s on 8 vCPUs (AMD EPYC).", "RPBE relaxation of an element's crystal in our DFT code (2 atoms): 7 s on 8 vCPUs (AMD EPYC).", "searches for lower electronic states, and single points in r²SCAN, PBEsol and RPBE, in our DFT code, 3 runs (110 atoms): 34 to 39 s each on one H200."]}